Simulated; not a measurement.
{"material": "amorphous Ta₅₈Ti₄₂ oxide", "family": "optical oxide films and glasses", "design": {"base": "Ta", "second": "Ti", "second_percent": 42, "third": null, "third_percent": 0, "fourth": null, "fourth_percent": 0}, "nominal_atomic_percent": {"O": 69.6, "Ta": 17.63, "Ti": 12.77}, "method": "The learned potential PET-MAD-S 1.6 cooled 6 melts of about 102 atoms (starting temperature 4100 to 4300 K) at 90 to 94 K/ps, with its pressure corrected to DFT's, to 45% of their starting temperature, and then to 300 K in a few ps. r²SCAN+rVV10 then relaxed each glass's atoms and volume at 0 K. Springs kept the hot anions from pairing. So fast a quench leaves more disorder than a real glass has, and the composition may really crystallise or unmix. VASP then calculated the cells in r²SCAN+rVV10 at one k-point, without spin. A cell counts as relaxed if no force is over 0.15 eV/Å. A learned potential proposes how the ions follow a strain or a field, and directions in which it slides are pinned. That can leave one cell's modulus a fifth too high. The moduli are Voigt's averages, an upper bound. Neighbours are counted within 1.32 times the cation's usual distance to its three nearest anions, and their means are over the cations. The mean bond length averages each kind of bond's median. The formation energy is from the elements' crystals and molecules, whose runs had their own cutoff and k-meshes, with no correction. The electrons' responses are plain r²SCAN's. The spectrum is of independent electrons on a finer mesh, with the empty bands raised by HSE06's shift. Tauc's line is fitted where α is 30,000 to 200,000 per cm, and no gap is given where it ends well below the cells' lowest transitions. The index is at 633 nm, from ε∞ in a finite field, with that spectrum's dispersion.", "check_against_measurements": {"summary": "Against measurements on dense films and bulk glasses of oxides and oxynitrides, this method's mean error, and its root-mean-square error in a change, were: density 1% low and 5% (45 cases); Young's modulus 18% low and 21% (29 cases); index 1% high and 3% (34 cases); dielectric constant κ 3% low and 37% (76 cases); Tauc gap 13% low and 23% (31 cases, and 1 with no value). Over amorphous materials of all sorts, they were 1% high and 2% for 50 bond lengths, and 1% high and 13% for 53 coordination numbers. No formation energy or thermal conductivity was compared.", "properties": {"density": {"bar": "met", "least_change_taken_as_resolved": "12%"}, "Young's modulus": {"bar": "missed, with an error in a change of 21% (23% among films), against a bar of 11% and 64% for predicting no change", "least_change_taken_as_resolved": "26%"}, "refractive index": {"bar": "missed, with an error in a change of 4.1% among films, against a bar of 3.5% and 19% for predicting no change", "least_change_taken_as_resolved": "7%"}, "dielectric constant κ": {"bar": "missed, with an error in a change of 37% (45% among films), against a bar of 15% and 90% for predicting no change", "least_change_taken_as_resolved": "57%"}, "Tauc gap": {"bar": "missed, with an error in a change of 23%, against a bar of 9% and 39% for predicting no change", "least_change_taken_as_resolved": "26%"}, "mean bond length": {"bar": "missed, with an error in a change of 2.7% among films, against a bar of 2% and 22% for predicting no change", "least_change_taken_as_resolved": "4%"}, "mean coordination number": {"bar": "missed, with an error in a change of 13% (15% among films), against a bar of 10% and 69% for predicting no change", "least_change_taken_as_resolved": "17%"}}}, "density_g_per_cm3": {"mean": 6.353, "standard_error": 0.086, "cells": 6}, "youngs_modulus_gpa": {"mean": 96.728, "standard_error": 8.659, "cells": 6}, "refractive_index": {"mean": 2.222, "standard_error": 0.025, "cells": 4}, "static_dielectric_constant": {"mean": 23.831, "standard_error": 0.428, "cells": 4}, "tauc_gap_ev": {"mean": 4.276, "standard_error": 0.042, "cells": 4}, "mean_coordination": {"mean": 5.618, "standard_error": 0.066, "cells": 6}, "mean_bond_length_angstrom": {"mean": 1.942, "standard_error": 0.007, "cells": 6}, "formation_energy_ev_per_atom": {"mean": -3.117, "standard_error": 0.004, "cells": 6}, "reuss_lower_bound_on_youngs_modulus_gpa": 79.571, "neighbours": {"O": {"Ta": {"number": 1.469, "median_distance_angstrom": 1.964}, "Ti": {"number": 0.984, "median_distance_angstrom": 1.91}}, "Ta": {"O": {"number": 5.796, "median_distance_angstrom": 1.964}}, "Ti": {"O": {"number": 5.372, "median_distance_angstrom": 1.91}}}, "spectrum": {"note": "Near and below the gap it includes the defect states that so fast a quench leaves.", "photon_energy_ev": [3.3, 3.8, 4.3, 4.8, 5.3, 5.8, 6.3, 6.8, 7.3], "epsilon_2": [0.0, 0.0, 0.047, 0.962, 3.363, 5.306, 5.827, 5.945, 5.658]}, "notes_on_the_results": {"remarks": ["HSE06's highest filled and lowest empty levels at Γ, which may be a defect's, lie 4.40, 4.21, 4.23, 4.31 eV apart in the cells. It puts the six levels on each side of the gap 1.16 eV further apart, on average, than r²SCAN does.", "Tauc's line is fitted to the cells' mean r²SCAN spectrum of independent electrons, raised by that much, where α is 30,000 to 200,000 cm⁻¹. α first reaches 10,000 cm⁻¹ at 4.45 eV and 100,000 cm⁻¹ at 4.90 eV.", "The cells' own indices are 2.189, 2.229, 2.288, 2.179, and those cells' mean density is 6.352 g/cm³."]}, "run_times": ["melt and quench on the learned potential PET-MAD-S 1.6 (with VASP's single points, to correct its pressure), 6 runs (102 atoms): 4,856 to 12,454 s each on 4 vCPUs (AMD EPYC, Intel Xeon).", "r²SCAN+rVV10 relaxation in VASP, 6 runs (102 atoms): 874 to 2,028 s each on 16 vCPUs (AMD EPYC, Intel Xeon).", "r²SCAN response to a field in VASP, 4 runs (102 atoms): 1,545 to 2,918 s each on 16 vCPUs (AMD EPYC, Intel Xeon).", "r²SCAN+rVV10 force constants in VASP, 4 runs (102 atoms): 640 to 1,084 s each on 16 vCPUs (AMD EPYC).", "r²SCAN+rVV10 elastic constants in VASP, 6 runs (102 atoms): 1,020 to 2,391 s each on 16 vCPUs (AMD EPYC, Intel Xeon).", "HSE06 levels in VASP, 4 runs (102 atoms): 311 to 452 s each on 16 vCPUs (AMD EPYC).", "r²SCAN optical spectrum in VASP, 4 runs (102 atoms): 550 to 1,140 s each on 16 vCPUs (AMD EPYC, Intel Xeon)."]}